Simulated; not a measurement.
{"formula": "Na2MnGe2Se6", "space_group": "I4/mcm", "property": "relaxed structure and ground state", "method": {"name": "LAK", "program": "VASP 6.6.1", "in_general": "The crystal is relaxed with density functional theory in VASP, a plane-wave PAW code, using LAK, a meta-GGA functional, with spin. DFT starts from a learned potential's guess (PET-MAD or PET-OMat) where that lies near the starting structure, and from the starting structure too where the guess goes far. A few collinear magnetic orders are tried wherever a moment survives, and the relaxation keeps the starting symmetry unless such an order lowers it. All this is at 0 K, for perfectly ordered crystals, without zero-point energy, spin–orbit coupling, a Hubbard U or long-range dispersion forces. VASP gives the energies, forces and stresses, and our own optimiser moves the atoms and the cell, with the stress corrected for the finite cutoff."}, "structure": {"cell": {"a": 7.98, "c": 19.424}, "sites": [["Na", "8f", 0, 0, 0.1252], ["Mn", "4b", 0, 0.5, 0.25], ["Ge", "8g", 0, 0.5, 0.0836], ["Se", "8h", 0.1593, 0.6593, 0], ["Se", "16l", 0.1665, 0.6665, 0.3418]], "relaxed_in": "LAK", "starting_structure": "a measured one from the Crystallography Open Database", "before_relaxation": {"space_group": "I4/mcm", "cell": {"a": 7.772, "c": 19.077}, "sites": [["Na", "8f", 0, 0, 0.113], ["Mn", "4b", 0, 0.5, 0.25], ["Ge", "8g", 0, 0.5, 0.0842], ["Se", "8h", 0.1624, 0.6624, 0], ["Se", "16l", 0.1705, 0.6705, 0.3423]]}}, "values": {"volume_Å3_per_atom": 28.11, "density_g_per_cm3": 3.87, "formation_energy_eV_per_atom": -0.749, "band_gap_eV": 1.88, "least_direct_gap_eV": 2.03, "magnetic_order": "antiferromagnetic", "net_spin_moment_μB_per_formula_unit": 0.0, "largest_atomic_spin_moment_μB": 4.37}, "measured": ["Measured at 153 K: a = 7.772 Å and c = 19.077 Å (Zhou et al., Journal of Materials Chemistry C, 2016; COD 7235124). The relaxed volume is 7.3% larger. In the measured cell, the relaxed fractional coordinates put every atom within 0.24 Å of its measured place."], "notes_on_the_results": {"notes": ["Relaxed Na₂MnGe₂Se₆: space group I4/mcm, 22 atoms in the primitive cell, 28.11 Å³ per atom, 3.87 g/cm³", "Neighbours: Na has 4 Se at 3.04 Å [NaSe₄, all to one side, with angles of 87 and 156°]. Mn has 4 Se at 2.59 Å [MnSe₄ tetrahedron, angles 93 to 118°]. Ge has 4 Se (2 at 2.37 and 2 at 2.42 Å) [GeSe₄ tetrahedron, angles 96 to 114°]. Se1 has 2 Ge at 2.42 Å (84° apart). Se2 has 1 Ge at 2.37 Å, 1 Mn at 2.59 Å (Ge–Se–Mn 81°) and 2 Na at 3.04 Å. The shortest Mn–Ge distance is 3.23 Å and Ge–Ge 3.25 Å.", "DFT ends in this structure both from the starting structure and from a learned potential's guess.", "Formation energy: −0.749 eV per atom, from bcc Na (space group Im-3m), antiferromagnetic δ-Mn (space group Im-3m, not its usual form), Ge (space group Fd-3m) and trigonal Se (space group P3_121).", "Magnetism: antiferromagnetic, with no net moment. Spins are opposed in all of the Mn–Mn pairs at 5.64 Å and in none at 7.98 Å. The spins form alternating (101) layers, 3.7 Å apart. The moments within atomic spheres, whose radii are about 0.4 of each atom's shortest bond and so grow with it, are Mn ±4.37 μB.", "No state is clearly lower than this one, of those found from seven collinear starts. On the structure relaxed from parallel spins, rougher runs with fewer k-points give the states these energies in meV per Mn, by the share of Mn–Mn pairs that are opposed: all at 5.64 Å and none at 9.71 Å, −4.8; none at 5.64 Å and all at 9.71 Å, −4.7; half at 5.64 Å and half at 9.71 Å, −3.3; half at 5.64 Å and all at 9.71 Å, −3.2; this order (all at 5.64 Å and all at 9.71 Å), −1.4; parallel, 0. With the full k-points, and relaxed only where that promised a gain, this state lies 1.3 meV per Mn below parallel spins. Relaxing this order promised next to no gain, so its structure is the one to which the parallel start relaxed. The list leaves out further states, from −3.0 up.", "Band gap (LAK): 1.88 eV, indirect, from a point near k = (0.14, 0.14, 0) to the zone-boundary point k = (0, 0, 1). The least direct gap is 2.03 eV, at the zone-boundary point k = (0.5, 0.5, 0). Here k is in the reciprocal axes of the conventional cell."]}, "run_times": {"this_calculation": ["VASP, LAK single point, 5 runs (22 atoms, spin-polarised, light settings): from 8.8 min (9 k-points) to 14 min (16 k-points) on 4 vCPUs (AMD EPYC), summing to 51 min.", "VASP, LAK single point, 9 runs (spin-polarised): from 11 min (22 atoms, 32 k-points) to 42 min (44 atoms, 16 k-points, light settings) on 16 vCPUs, summing to 3.3 h.", "The learned potential PET-OMat, finite-difference Hessian to precondition DFT's relaxation, 2 runs (22 atoms): 9 to 10 s each on 4 vCPUs (AMD EPYC).", "VASP, LAK relaxation, 2 runs (22 atoms, 9 k-points, spin-polarised): 63 min (4 steps) and 69 min (5 steps) on 16 vCPUs (Intel Xeon).", "VASP, LAK single point with band energies (22 atoms, 32 k-points, bands at 69 k-points, spin-polarised): 38 min on 16 vCPUs (Intel Xeon).", "Together these used 101 vCPU-hours."]}}